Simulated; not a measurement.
{"series": "Core levels after a step on β-Si₃N₄(0001) with 6.0 OH and 6.0 NH per nm²: HfL₄ binds at O–H and loses L as HL", "what_changes": "the ligand L", "about": "These values are gathered from the members' own records, and the series may have further members that aren't given here. A pair of members is compared in the methods that have both. The methods disagree on it if two put it in opposite orders, each by more than any stated margin, and it's otherwise too close to tell if one is within that margin. Signs are counted likewise. A percentage is null where the mean size is within the margin. Agreement between methods doesn't show that they're right.", "quantities": [{"quantity": "Hf 4f7/2 binding energy from the clean face's vacuum level, in eV", "methods_and_checks": ["Plane-wave PAW DFT in VASP 6.6.1, as the difference of total energies with and without a core hole, corrected on a surface for the hole's periodic images. Each functional takes the same structure, which r²SCAN+rVV10 in our DFT code relaxed, mostly from a learned potential's proposal. Each element's binding energies are tied to one measured line, so the functionals' agreement on their size shows little, and it's their changes between members that test them. The runs have a frozen core, and on our test molecules r²SCAN's 2p shifts of Al, Si, P and S were on average 6 to 7% larger than all-electron PySCF's, by up to 0.6 eV, and some metals' were off by as large a share or more. A small shift whose initial- and final-state parts nearly cancel can be off by a larger one. A member with unlike atoms of an element gives the sort that its note names. Unless the quantity names an element, that atom can be of another element from one member to the next, as the one that binds comes first. Outside metals each face has its own zero, its vacuum level, so a change of binding energy between faces includes that of their potentials, and spectra wouldn't show it as it stands. Members can differ in their site and coverage, and their own records have the known errors."], "members": [{"member": "Cl", "note": "4f7/2 of Hf in Cl3Hf, bonded to 3 Cl, and to O of the surface; its own record has a doubt; its sort is unchecked against measurements. Its energy was slow to settle, probably as electrons drifted into a level that the hole pulls down, so every functional's value may include some or all of that transfer.", "HSE06": 23.42, "PBEsol": 22.99}, {"member": "NMe₂", "note": "4f7/2 of Hf in C6H18HfN3, bonded to 3 N, and to O of the surface; its sort is unchecked against measurements", "r²SCAN": 20.8, "HSE06": 20.79, "PBEsol": 20.5}]}]}